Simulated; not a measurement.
{"formula": "C12H7Cl4NO2S", "space_group": "P-1", "property": "effective masses", "method": {"name": "r²SCAN+rVV10 without spin–orbit coupling or phonons, as the bare bands' conductivity masses, averaged over each edge's carriers at 300 K", "program": "The DFT code and BoltzTraP2 26.3.1"}, "notes": ["A carrier's mass is the harmonic mean over directions.", "The distance to the next band is the least at one k-point, among the states within 0.1 eV of the edge.", "A density-of-states mass gives the effective density of states at 300 K, and can lie under the conductivity mass where a band isn't parabolic.", "Values are capped at 50 mₑ. A heavier mass is only rough, and the interpolation's noise can make it far too light.", "Coordinates of k are in the reciprocal axes of the conventional cell.", "The remaining notes are on the crystal's structure and ground state.", "In a crystal of molecules, the gap in r²SCAN+rVV10 was typically 35 to 45% narrower than by G₀W₀ in our tests."], "caution": "Some of these results are doubtful; see the notes after them.", "values": {"electron_mass_mₑ": 2.5, "electron_masses_by_direction_mₑ": {"at 7° from [1−10]": 1.1, "at 7° from [110]": 3.2, "at 2° from the normal to the ab plane": 38}, "electron_density_of_states_mass_mₑ": 2.9, "effective_density_of_conduction_states_at_300_K_per_cm3": 1.2e+20, "conduction_bottom_at": "zone-boundary point k = (0, 0, 0.5)", "distance_to_the_next_conduction_band_eV": 0.23, "hole_mass_mₑ": 37, "hole_masses_by_direction_mₑ": {"at 9° from [10−1]": 18, "at 25° from [1−11]": "over 50", "at 9° from b": "over 50"}, "hole_density_of_states_mass_mₑ": 14, "effective_density_of_valence_states_at_300_K_per_cm3": 1.3e+21, "valence_top_at": "zone-boundary point k = (0.5, 0, 0.5)", "distance_to_the_next_valence_band_eV": 0.0}, "structure": {"cell": {"a": 8.076, "b": 8.119, "c": 11.599, "alpha": 80.57, "beta": 74.24, "gamma": 77.26}, "sites": [["C", "2i", 0.0482, 0.0982, 0.2107], ["C", "2i", 0.0601, 0.1153, 0.8577], ["C", "2i", 0.0889, 0.9683, 0.8031], ["C", "2i", 0.1104, 0.7999, 0.1033], ["C", "2i", 0.2177, 0.0127, 0.1703], ["C", "2i", 0.239, 0.5026, 0.5297], ["C", "2i", 0.2508, 0.8631, 0.1168], ["C", "2i", 0.246, 0.3841, 0.4532], ["C", "2i", 0.3124, 0.6464, 0.4828], ["C", "2i", 0.3234, 0.4116, 0.331], ["C", "2i", 0.3936, 0.673, 0.3616], ["C", "2i", 0.3984, 0.5551, 0.285], ["H", "2i", 0.0223, 0.2137, 0.2529], ["H", "2i", 0.1688, 0.1635, 0.8687], ["H", "2i", 0.3081, 0.7366, 0.5433], ["H", "2i", 0.3276, 0.0608, 0.1794], ["H", "2i", 0.3244, 0.3216, 0.2713], ["H", "2i", 0.4549, 0.7828, 0.3273], ["H", "2i", 0.4794, 0.4761, 0.1148], ["O", "2i", 0.4283, 0.1425, 0.8898], ["O", "2i", 0.4803, 0.287, 0.0448], ["N", "2i", 0.4786, 0.5734, 0.161], ["S", "2i", 0.4704, 0.7566, 0.0771], ["Cl", "2i", 0.1408, 0.613, 0.041], ["Cl", "2i", 0.1425, 0.4728, 0.6817], ["Cl", "2i", 0.1582, 0.2027, 0.5069], ["Cl", "2i", 0.302, 0.8676, 0.7493]], "relaxed_in": "r²SCAN+rVV10", "starting_structure": "a measured one from the Crystallography Open Database"}, "ground_state": {"method": "r²SCAN+rVV10", "program": "dft", "energy_above_hull_meV_per_atom": 284, "magnetic_order": "none"}, "notes_on_the_results": {"notes": ["Holes, whose edge lies at the zone-boundary point k = (0.5, 0, 0.5): 17.5 mₑ at 9° from [10−1], 62 at 25° from [1−11] and 130 at 9° from b, with a harmonic mean of 37.2. Their density-of-states mass, with all bands and valleys, is 13.7 mₑ. At the edge's own wavevector, the next band lies 0.13 eV lower. Among the states within 0.1 eV of the edge, that vertical distance falls to zero."], "on_the_method": {"known_error": "We have no test on crystals of molecules or on bands as narrow as its holes', whose masses depend strongly on the functional, and whose real carriers often hop as small polarons."}}, "run_times": {"this_property": ["r²SCAN+rVV10 single point with band energies, 5 runs (54 atoms, 18 k-points): from 35 s (bands at 261 k-points) to 56 s (bands at 320 k-points) on 16 vCPUs, summing to 3.5 min.", "BoltzTraP2, band interpolation and Boltzmann transport (54 atoms, 4 bands, 556 irreducible k-points): 4 s on 4 vCPUs (AMD EPYC).", "Together these used 56 vCPU-minutes."]}}